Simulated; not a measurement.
{"formula": "TeO2", "space_group": "C2/c", "property": "point defect", "of": {"defect": "Nb on Te's site"}, "method": {"name": "DD-RSH-CAM supercell at one k-point, with the atoms held where r²SCAN+rVV10 left them after a search in PBEsol, and corrected for its size", "program": "VASP 6.6.1, with our DFT code for the band gap and the permittivities, and pydefect 0.10.1 for the correction", "known_error": "Seventeen donors' levels were 0.19 eV from measured ones on average, but the six deeper than 0.1 eV were 0.4 off and the worst 1.7."}, "notes": ["Charges from +1 to −3 were calculated, in a supercell of 48 atoms whose images lie 9.5 Å apart. There, at one mean-value k-point, away from Γ, VASP relaxed 20 defect structures with PBEsol, and then, with r²SCAN+rVV10, the best at each charge that the defect held. A relaxation stops, often at its first step in the second functional, once it is predicted to gain under 4 meV more in the first or 8 meV in the second, and that gain is counted. One that runs out of steps may have up to 50 meV left. The size correction (after Kumagai and Oba) uses a static permittivity of 5 to 21 by axis.", "Each charge's spin was chosen at a k-point that splits degenerate levels, and in PBEsol unless another came close there, so a higher one may be the true one. Only the nearest neighbours are listed, so longer bonds may be left out.", "The remaining notes are on the crystal's structure and ground state.", "The gap in r²SCAN+rVV10 is typically 20 to 30% too narrow, by our tests."], "caution": "Some of these results are doubtful; see the notes after them.", "structure": {"cell": {"a": 7.236, "b": 4.925, "c": 5.256, "beta": 101}, "sites": [["Te", "4e", 0, 0.1785, 0.25], ["O", "8f", 0.1559, 0.0791, 0.6155]], "relaxed_in": "r²SCAN+rVV10", "starting_structure": "a calculated one from the Alexandria database"}, "values": {"host_band_gap_eV": 4.68, "stable_charges": [1, -1, -3], "transition_levels": [{"charges": "+1/-1", "above_valence_band_eV": 2.65, "below_conduction_band_eV": 2.04}, {"charges": "-1/-3", "above_valence_band_eV": 4.17, "below_conduction_band_eV": 0.52}]}, "ground_state": {"method": "r²SCAN+rVV10", "program": "our DFT code", "energy_above_hull_meV_per_atom": 11, "magnetic_order": "none"}, "notes_on_the_results": {"notes": ["VASP then ran DD-RSH-CAM on five of the defect's structures and on the perfect cell, with the atoms held. Those are the states that were stable in r²SCAN or might become so, with any other spin that lay lowest in PBEsol but that neither of the two could hold, and the hybrid hasn't tested any other charge. The valence-band top is the perfect cell's highest level, moved by r²SCAN's step from its k-point to the true top, and the gap of 4.7 eV is DD-RSH-CAM's by our DFT code. These values leave out spin–orbit coupling, which narrows the ground state's gap by 0.05 eV. DD-RSH-CAM's share of exact exchange falls from 100% at short range to 22% at long range, which is the inverse of the crystal's electronic permittivity, and is half way between at 0.4 Å.", "As the Fermi level rises through the gap, the defect's charge goes from +1 to −1, then −3. (+1/−1) lies 2.65 eV above the valence-band top and 2.04 eV below the conduction-band bottom. It takes more than one electron at once (negative U), and there the charge 0 lies 0.11 eV higher. (−1/−3) lies 4.17 eV above the valence-band top and 0.52 eV below the conduction-band bottom. It takes more than one electron at once (negative U), and there the charge −2 lies 0.26 eV higher.", "Counting from the valence-band top, the study from r²SCAN+rVV10's energies, in HSE06's gap of 3.8 eV, has (+1/−1) at 1.90 eV; (−1/−3) at 3.36 eV. That puts (+1/−1) 1.87 eV and (−1/−3) 0.41 eV below HSE06's conduction-band bottom.", "At a charge of +1, it has 5 O at 1.90 to 2.27 Å, where Te had 4 O at 1.92 to 2.09 Å. At a charge of −1, it has 5 O at 1.79 to 2.15 Å, where Te had 4 O at 1.92 to 2.09 Å, and lies 0.3 Å off the site, and one O atom has moved 2.2 Å off its site. At a charge of −3, it has 5 O at 1.80 to 2.19 Å, where Te had 4 O at 1.92 to 2.09 Å, and lies 0.3 Å off the site, and one O atom has moved 2.2 Å off its site.", "At a charge of −2, DD-RSH-CAM leaves a force of 2.0 eV/Å, net of any in the perfect cell, on an atom of a localised state that misses being stable by 0.26 eV, so that state might gain up to some tenths of an eV by relaxing.", "At a charge of +1 and −3 at least one starting structure didn't settle, or rearranged the whole cell, and is left out. Where Nb has a partly filled d or f shell, its levels are less sure, since its structures and spins come from semilocal functionals, and a hybrid too can misplace such a shell.", "In the study in r²SCAN, the last electron at a charge of −3 is bound hardly more deeply, if at all, than one that traps itself in the perfect crystal, which gains 0.29 eV with its self-interaction avoided. So it may belong or pass to the host, and that charge may not be stable. In our tests on nine oxides of Zn, Cd or main-group metals, DD-RSH-CAM's gap was always wider than the measured one, by 0.7 eV on average. So this gap may be too wide, and levels may lie nearer one edge or both than is given.", "The remaining notes are on the crystal's structure and ground state.", "The crystal lies 11 meV per atom above another structure of this formula, a measured one (COD 1530871) in space group P4_32_12, whose strongest bonds, judged by their lengths, form a three-dimensional network."]}, "run_times": {"this_property": ["Our DFT code, r²SCAN DFPT permittivity and Born charges with their ground state (6 atoms, 128 k-points, further k-points of its own for the field's response): 8 s on 16 vCPUs (AMD EPYC).", "Our DFT code, RPA@r²SCAN dielectric matrix at one q-point with its ground state (6 atoms, 9 k-points, 825 empty bands, 150 eV screening cutoff): 13 s on 4 vCPUs (AMD EPYC).", "Our DFT code, DD-RSH-CAM single point (6 atoms, 75 k-points): 25 s on 16 vCPUs (AMD EPYC).", "Our DFT code, DD-RSH-CAM's screened stand-in single point with band energies (6 atoms, 75 k-points, bands at 4 k-points): 34 s on 16 vCPUs (AMD EPYC).", "Our DFT code, r²SCAN single point, 2 runs (6 atoms): 4 s (128 k-points) and 5 s (400 k-points) on 4 vCPUs (AMD EPYC).", "Our DFT code, r²SCAN single point with band energies, 3 runs (6 atoms, 128 k-points): from 5 s (bands at 58 k-points) to 10 s (bands at 180 k-points) on 4 vCPUs (AMD EPYC), summing to 20 s.", "Our DFT code, HSE06 single point with band energies (6 atoms, 75 k-points, bands at 4 k-points): 20 s on 16 vCPUs (AMD EPYC).", "Our DFT code, r²SCAN single point with band energies (6 atoms, 192 k-points, bands at 4 k-points): 8 s on 4 vCPUs (AMD EPYC).", "Our DFT code, r²SCAN DFPT Γ-point phonons, permittivity and Born charges with their ground state (6 atoms, 128 k-points, further k-points of its own for the field's response): 16 s on 16 vCPUs (AMD EPYC).", "pydefect, finite-size charge corrections, 25 runs: 2 to 3 s each on 4 vCPUs, summing to 66 s.", "Its runs, timed or not, include those on the perfect crystal, and the semilocal search for the defect's structures."]}}